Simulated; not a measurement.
{"formula": "Zr5CoZn4", "space_group": "P4/mmm", "property": "orbital make-up of the electronic states", "method": {"name": "r²SCAN, with Löwdin's projections of the states", "program": "our DFT code", "known_error": "In our tests on 61 crystals, our DFT code and VASP agreed within 0.05 eV on a centre and 1 point on a share nine times in ten, but another choice of orbitals often changes a share by 10 to 60% of itself, and typically moves a centre by 0.1 eV, or by 0.3 for an early metal's d and 0.7 for a metal's p."}, "notes": ["Our DFT code projects the states on free atoms' orbitals, made orthogonal by Löwdin's method, and our own script averages over energy, so counts and shares are approximate.", "A shell's centre is the mean energy of the middle 80% of its filled states, over all its element's atoms, and its marks are the means around their 10% and 90% points. Its count includes its share of the bonds, so a formally empty shell has one too.", "In our tests against measurement (in arXiv:1505.05245 and arXiv:2007.11150), r²SCAN put the d states of Zn and Cd 1.6 to 3.2 eV too high.", "Energies are from the Fermi level, and states are counted down to −12 eV, or −17 for Zr 4d and Zn 3d. A shell may have gaps between its marks, so its centre is a mean and needn't be a level. Weight in a distant band can pull a mark far out, and the centre too.", "Densities of states are of both spins, and are converged to about 5%, except beside narrow peaks and in dips. Those at the Fermi level are averaged over about 0.1 eV, so beside a steep edge they take in its tail.", "The rest of the states lies in shells that aren't named, such as most elements' outer s, or in no orbital, as between the atoms. Most metals' empty p shells aren't projected on, so their neighbours' counts and shares take in part of that weight.", "The remaining notes are on the crystal's structure and ground state.", "r²SCAN puts the magnetic metals Cr, Fe and Co too low in energy beside many of their compounds, so one that has been made can seem unstable, most of all where that element is among its competing phases.", "r²SCAN can give a metal moments that are too large, or that the real one lacks, and can choose the wrong order."], "caution": "The crystal's structure or ground state is in some doubt; see the notes after the results.", "values": {"filled_shells": {"Zr 4d": {"electrons_per_atom": 3.5, "centre_eV": -1.75, "lower_mark_eV": -4.7, "upper_mark_eV": -0.3}, "Co 3d": {"electrons_per_atom": 7.7, "centre_eV": -2.36, "lower_mark_eV": -3.6, "upper_mark_eV": -1.2}, "Zn 3d": {"electrons_per_atom": 9.9, "centre_eV": -7.25, "lower_mark_eV": -7.4, "upper_mark_eV": -7.1}}, "states_at_the_fermi_level_per_eV_per_atom": 0.48, "mean_states_per_eV_per_atom_in_ranges_from_the_fermi_level": {"−1.5 to 0 eV": 0.82, "−0.3 to 0 eV": 0.64, "0 to 0.3 eV": 0.38, "0 to 1.5 eV": 0.67}, "shares_at_the_fermi_level_percent": {"Zr 4d": 73, "Co 3d": 5, "Zn 3d": 1, "the rest": 21}, "states_at_the_fermi_level_per_eV_per_atom_of_its_element": {"Zr 4d": 0.71, "Co 3d": 0.24, "Zn 3d": 0.008}}, "structure": {"cell": {"a": 3.289, "c": 16.639}, "sites": [["Zr", "1a", 0, 0, 0], ["Zr", "2g", 0, 0, 0.2027], ["Zr", "2g", 0, 0, 0.4056], ["Co", "1d", 0.5, 0.5, 0.5], ["Zn", "2h", 0.5, 0.5, 0.1012], ["Zn", "2h", 0.5, 0.5, 0.3044]], "relaxed_in": "r²SCAN", "starting_structure": "a calculated one from the Alexandria database"}, "ground_state": {"method": "r²SCAN", "program": "our DFT code", "energy_above_hull_meV_per_atom": 10, "magnetic_order": "ferromagnetic", "kind_of_order_is_decided_in_this_method": false}, "notes_on_the_results": {"notes": ["Within 1.5 eV of the Fermi level the density of states, per eV and atom and averaged over about 0.1 eV, is highest (1.06) at the upper end of that range. Within 1.5 eV of the Fermi level it is lowest (0.27) at +0.30 eV.", "The remaining notes are on the crystal's structure and ground state.", "The magnetic order is undecided, since the lowest states are too close to rank with confidence."]}, "run_times": {"this_property": ["Our DFT code, r²SCAN single point with density of states (10 atoms, 363 k-points, 1,600-point k-mesh for the density of states, spin-polarised): 44 s on 16 vCPUs (AMD EPYC)."]}}